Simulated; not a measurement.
{"material": "amorphous SiO₂/largely crystalline HfO₂ with an oxide layer of 50% Al and 50% La", "family": "dipole layers between amorphous silica and largely crystalline hafnia", "design": {"dopant": "Al", "codopant": "La", "share": 50}, "added_cations_1e14_per_cm2": {"Al": 3.63, "La": 3.63}, "method": "Learned potentials made this structure. NEP89 quenched the two films, and PET-MAD relaxed them, and then, with every mass set to 25 u, melted the middle of the stack at 5000 K, held it at 3200 K for 4.5 ps, cooled it to 1400 K in 9 ps and then to 100 K, and relaxed it. r²SCAN at 500 eV (PAW, Γ point, dipole correction) then relaxed it for up to 12 steps, towards 0.12 eV/Å. Atoms tagged 0 stayed where the potentials put them, and those tagged 2 moved as one body. The undoped stacks' and crystalline oxides' values were calculated beforehand in the DFT code, with the same PAW files. A threshold shift is the vacuum step of a blank, which is the same stack with a layer of HfO₂, less this stack's.", "check_against_measurements": "This method missed its check: for six elements, differences between mean shifts were 0.32 V off, where 0.25 was allowed and predicting no change gives 0.44. That supports a large change's direction, and not its size. The other quantities are unchecked. Measured with Al alone, in other stacks: +40 mV for each 10¹⁴/cm² (Suarez-Segovia et al., IEEE Electron Device Letters), and +0.12 V for 0.56 nm of its oxide (Zheng et al., IEEE Transactions on Electron Devices, 2022).", "limits": "There is no silicon channel, gate metal or fixed charge, and the layer was put at the interface by hand. The potentials have no explicit long-range electrostatics. PET-MAD's energies favour large dipoles more than r²SCAN's do, so it probably exaggerates differences between layers. The slab's free faces can set its gap. The melt's height is fixed by an assumed volume for each oxide, which the added thickness mostly repeats.", "note": "This is one small glass. Its step scatters from glass to glass by 0.6 to 1.2 V, depending on the layer, so only the mean of many is a prediction. A state's shares are as the DFT code divides it among the atoms, and another division would give other shares.", "zero_of_the_shifts": "The blank only adds HfO₂ to HfO₂, which should shift nothing, yet its vacuum step lies 0.26 ± 0.05 V from that of the stack with no layer, for an unknown cause. So the zero of these shifts is unsure by about that much, and those from the blank were mostly more negative than the measured ones.", "threshold_shift_of_all_cells_V": {"mean": -0.405, "standard_error": 0.08, "cells": 128, "mean_from_the_stack_with_no_layer": -0.14}, "r2SCAN": {"vacuum_step_hafnia_less_silica_eV": -0.741, "slab_gap_eV": 4.385, "highest_filled_state_shares": {"O": 0.95, "Si": 0.0, "Hf": 0.05, "La": 0.0, "Al": 0.0}, "lowest_empty_state_shares": {"O": 0.46, "Si": 0.04, "Hf": 0.23, "La": 0.27, "Al": 0.01}, "threshold_shift_V": -0.919, "largest_force_left_eV_per_angstrom": 0.466, "dopants": {"Al": {"effective_coordination_number": 4.29, "oxygen_bond_angstrom": 1.803, "share_of_its_oxygens_on_Si": 0.0, "share_of_its_oxygens_on_Hf": 0.94}, "La": {"effective_coordination_number": 4.28, "oxygen_bond_angstrom": 2.373, "share_of_its_oxygens_on_Si": 0.5, "share_of_its_oxygens_on_Hf": 0.62}}, "Si_O_Si_bridges": 44, "oxygens_on_one_Si": 8, "O_O_bonds": 0}, "structure_from_the_learned_potentials": {"cell_angstrom": [10.5, 10.5, 29.0], "elements": "O O O O O O Si O O O O Si O Si O O O O O O Si Si O O O Si O O Si Si O O Si O O O Si Si O O O Si O Si O Si O O O O O Si Si Si O O Si Si O Si O Si O Si O O O Si O O O Si O Hf Hf O O Hf O Hf Hf O O Hf O O Hf O O O O O Hf Hf Hf O O O O O O Hf O Hf O O O Hf O Hf O Hf Hf Hf O O Hf O O O O O O Hf O O O O O O O O Hf O O O Hf Hf O O Hf Hf O O O O La O O Al La Al O O La O Al O O O O O La Al", "tags": "01110010100100101010101110010100001011001011010001100111001001001101110112221122112222222111111122212222122211122111112121111222112112212122211111111111111111111111", "positions_angstrom": [[5.513, 0.102, 5.493], [9.587, 0.527, 9.617], [0.564, 6.048, 12.848], [6.625, 7.126, 10.032], [1.048, 9.253, 6.256], [4.401, 6.578, 8.381], [4.36, 3.452, 9.608], [0.268, 1.223, 5.452], [7.006, 2.844, 11.158], [9.171, 1.807, 7.438], [7.974, 6.078, 5.324], [5.382, 2.128, 13.776], [6.774, 4.021, 6.302], [9.333, 6.546, 8.065], [8.274, 0.736, 11.938], [2.059, 8.61, 8.57], [8.603, 8.841, 10.844], [5.366, 3.629, 8.383], [9.259, 6.605, 9.669], [2.837, 3.448, 8.943], [5.279, 7.599, 9.288], [8.251, 4.642, 6.102], [4.509, 4.638, 10.721], [8.104, 6.419, 11.957], [4.684, 3.52, 13.233], [6.03, 10.327, 8.507], [4.247, 4.987, 6.339], [6.395, 0.298, 10.012], [10.263, 1.562, 8.59], [2.598, 8.396, 10.09], [8.074, 7.434, 7.511], [4.642, 2.486, 6.084], [9.298, 1.867, 5.818], [9.106, 3.44, 5.38], [0.124, 10.285, 11.877], [2.879, 0.58, 5.992], [6.042, 1.558, 11.035], [1.663, 5.814, 11.7], [4.71, 0.629, 7.966], [7.489, 8.835, 5.397], [0.339, 4.571, 18.236], [4.408, 0.924, 6.376], [1.849, 7.116, 10.764], [1.658, 0.363, 11.759], [7.22, 0.104, 7.453], [4.498, 4.866, 12.331], [5.75, 8.758, 8.27], [9.016, 5.047, 7.491], [2.831, 7.26, 6.436], [1.737, 1.866, 11.048], [2.392, 9.809, 10.798], [1.318, 0.357, 6.372], [1.547, 7.996, 7.162], [1.606, 3.147, 10.025], [2.981, 5.41, 12.6], [1.276, 4.49, 10.866], [7.268, 7.373, 6.077], [4.265, 6.544, 6.759], [5.57, 1.057, 12.547], [5.257, 3.793, 6.771], [1.049, 0.831, 7.909], [7.073, 6.329, 13.24], [5.643, 7.14, 6.117], [7.098, 10.354, 5.841], [4.616, 2.081, 10.395], [4.189, 8.145, 10.34], [0.276, 7.023, 7.445], [9.225, 10.344, 11.021], [5.543, 6.031, 12.733], [0.196, 2.946, 9.264], [8.124, 0.929, 5.18], [8.133, 7.314, 10.612], [2.076, 4.742, 20.238], [0.412, 1.952, 23.39], [0.413, 7.207, 23.388], [5.665, 3.105, 23.811], [7.236, 4.56, 18.15], [5.67, 0.854, 16.584], [9.166, 8.356, 23.813], [9.163, 9.792, 22.284], [2.369, 8.873, 18.384], [8.712, 9.81, 19.956], [2.157, 8.354, 23.814], [7.412, 7.208, 23.393], [7.412, 0.703, 21.803], [3.912, 0.702, 21.801], [2.163, 4.541, 22.291], [5.663, 8.356, 23.82], [9.163, 5.914, 23.761], [5.692, 5.021, 20.137], [0.394, 7.277, 15.685], [7.034, 7.576, 18.554], [5.642, 8.943, 18.618], [1.496, 6.136, 14.638], [7.522, 0.959, 19.732], [2.233, 9.336, 16.388], [7.416, 3.429, 21.996], [3.912, 5.954, 21.806], [0.416, 5.945, 21.808], [4.148, 7.752, 19.032], [0.414, 3.42, 21.999], [3.912, 7.205, 23.392], [5.66, 0.665, 23.758], [2.161, 9.79, 22.283], [0.37, 9.123, 18.136], [0.412, 8.669, 21.99], [2.165, 5.912, 23.762], [5.664, 4.545, 22.287], [4.446, 1.397, 14.927], [3.871, 1.072, 19.783], [4.202, 0.15, 17.952], [5.662, 9.793, 22.289], [9.166, 4.543, 22.29], [7.6, 5.856, 19.603], [9.078, 3.972, 16.016], [9.205, 4.723, 20.228], [0.444, 2.708, 19.154], [8.82, 8.654, 16.825], [2.16, 3.102, 23.819], [5.997, 2.79, 16.933], [3.913, 3.428, 22.002], [4.148, 4.542, 18.2], [1.891, 6.961, 18.896], [3.695, 5.801, 19.573], [5.644, 10.118, 20.233], [9.161, 0.662, 23.757], [3.913, 8.676, 22.003], [0.412, 0.696, 21.805], [9.129, 2.01, 19.45], [5.655, 2.204, 19.537], [7.411, 5.955, 21.809], [9.339, 7.128, 19.363], [7.214, 4.218, 15.924], [9.163, 3.104, 23.816], [5.661, 5.914, 23.761], [6.681, 10.218, 15.28], [7.413, 1.959, 23.386], [0.39, 5.929, 19.714], [7.412, 8.676, 22.002], [2.161, 0.66, 23.755], [3.912, 1.955, 23.387], [7.081, 8.0, 16.02], [2.526, 9.932, 20.041], [0.571, 2.278, 17.213], [2.252, 2.094, 19.575], [6.67, 6.107, 16.074], [3.789, 9.185, 14.632], [1.373, 4.3, 15.415], [6.954, 0.098, 17.978], [0.246, 8.914, 16.317], [1.397, 1.591, 15.001], [5.674, 3.73, 18.56], [10.028, 2.173, 13.795], [5.274, 8.702, 16.605], [8.75, 3.451, 12.465], [7.606, 4.966, 13.922], [9.182, 8.732, 18.628], [2.331, 0.318, 13.217], [10.488, 10.287, 15.255], [3.126, 7.187, 14.574], [6.862, 2.486, 14.401], [7.163, 7.76, 14.001], [8.583, 0.317, 14.185], [0.17, 3.932, 16.617]]}, "structure_after_r2SCAN": {"cell_angstrom": [10.5, 10.5, 29.0], "elements": "O O O O O O Si O O O O Si O Si O O O O O O Si Si O O O Si O O Si Si O O Si O O O Si Si O O O Si O Si O Si O O O O O Si Si Si O O Si Si O Si O Si O Si O O O Si O O O Si O Hf Hf O O Hf O Hf Hf O O Hf O O Hf O O O O O Hf Hf Hf O O O O O O Hf O Hf O O O Hf O Hf O Hf Hf Hf O O Hf O O O O O O Hf O O O O O O O O Hf O O O Hf Hf O O Hf Hf O O O O La O O Al La Al O O La O Al O O O O O La Al", "tags": "01110010100100101010101110010100001011001011010001100111001001001101110112221122112222222111111122212222122211122111112121111222112112212122211111111111111111111111", "positions_angstrom": [[5.513, 0.102, 5.493], [9.548, 0.614, 9.656], [0.411, 6.154, 12.708], [6.565, 7.126, 10.032], [1.048, 9.253, 6.256], [4.401, 6.578, 8.381], [4.392, 3.465, 9.638], [0.268, 1.223, 5.452], [7.292, 2.904, 11.268], [9.171, 1.807, 7.438], [7.974, 6.078, 5.324], [5.227, 2.341, 13.801], [6.774, 4.021, 6.302], [9.333, 6.546, 8.065], [7.934, 0.526, 11.85], [2.059, 8.61, 8.57], [8.662, 8.841, 10.614], [5.366, 3.629, 8.383], [9.178, 6.515, 9.677], [2.837, 3.448, 8.943], [5.225, 7.629, 9.293], [8.251, 4.642, 6.102], [4.465, 4.743, 10.671], [8.032, 6.628, 12.005], [4.572, 3.689, 13.182], [6.03, 10.327, 8.507], [4.247, 4.987, 6.339], [6.389, 0.342, 9.983], [10.263, 1.562, 8.59], [2.526, 8.413, 10.106], [8.074, 7.434, 7.511], [4.642, 2.486, 6.084], [9.298, 1.867, 5.818], [9.106, 3.44, 5.38], [-0.073, 10.45, 11.954], [2.879, 0.58, 5.992], [6.319, 1.59, 11.13], [1.597, 5.84, 11.654], [4.71, 0.629, 7.966], [7.489, 8.835, 5.397], [0.109, 4.99, 18.243], [4.408, 0.924, 6.376], [1.786, 7.066, 10.632], [1.497, 0.421, 11.792], [7.22, 0.104, 7.453], [4.423, 5.019, 12.272], [5.75, 8.758, 8.27], [9.016, 5.047, 7.491], [2.831, 7.26, 6.436], [1.7, 1.842, 10.968], [2.177, 9.737, 10.926], [1.318, 0.357, 6.372], [1.547, 7.996, 7.162], [1.592, 3.153, 9.997], [2.908, 5.54, 12.55], [1.2, 4.456, 10.902], [7.268, 7.373, 6.077], [4.265, 6.544, 6.759], [5.666, 1.268, 12.658], [5.257, 3.793, 6.771], [1.049, 0.831, 7.909], [6.948, 6.557, 13.278], [5.643, 7.14, 6.117], [7.098, 10.354, 5.841], [4.85, 2.201, 10.494], [4.132, 8.224, 10.324], [0.276, 7.023, 7.445], [9.1, 10.357, 10.998], [5.464, 6.182, 12.687], [0.207, 2.984, 9.186], [8.124, 0.929, 5.18], [8.081, 7.354, 10.557], [1.854, 5.208, 20.233], [0.195, 2.443, 23.394], [0.196, 7.698, 23.392], [5.448, 3.596, 23.816], [7.004, 5.005, 18.167], [5.549, 1.297, 16.532], [8.95, 8.848, 23.817], [8.947, 10.283, 22.289], [2.127, 9.344, 18.384], [8.494, 10.272, 19.967], [1.941, 8.845, 23.819], [7.195, 7.699, 23.398], [7.195, 1.194, 21.808], [3.695, 1.194, 21.806], [1.946, 5.032, 22.296], [5.446, 8.847, 23.825], [8.946, 6.405, 23.766], [5.464, 5.485, 20.147], [0.09, 7.808, 15.516], [6.814, 8.033, 18.603], [5.43, 9.398, 18.575], [1.135, 6.538, 14.571], [7.33, 1.436, 19.734], [1.967, 9.757, 16.352], [7.199, 3.92, 22.001], [3.696, 6.445, 21.811], [0.199, 6.436, 21.813], [3.92, 8.226, 18.998], [0.197, 3.911, 22.004], [3.695, 7.696, 23.397], [5.443, 1.156, 23.763], [1.945, 10.281, 22.287], [0.14, 9.607, 18.124], [0.196, 9.16, 21.994], [1.949, 6.403, 23.767], [5.447, 5.036, 22.292], [4.197, 1.62, 14.877], [3.714, 1.503, 19.77], [4.033, 0.59, 17.908], [5.445, 10.284, 22.293], [8.95, 5.034, 22.295], [7.379, 6.315, 19.61], [8.837, 4.128, 16.14], [8.978, 5.195, 20.237], [0.299, 3.138, 19.183], [8.62, 9.051, 16.847], [1.944, 3.593, 23.824], [5.683, 3.241, 17.006], [3.696, 3.919, 22.006], [3.937, 5.075, 18.186], [1.648, 7.436, 18.898], [3.468, 6.295, 19.574], [5.432, 10.56, 20.22], [8.945, 1.153, 23.761], [3.697, 9.167, 22.008], [0.195, 1.186, 21.809], [8.968, 2.446, 19.46], [5.458, 2.684, 19.593], [7.195, 6.446, 21.813], [9.131, 7.589, 19.364], [7.006, 4.566, 15.989], [8.946, 3.595, 23.821], [5.444, 6.405, 23.765], [6.618, 10.555, 15.301], [7.196, 2.45, 23.39], [0.162, 6.371, 19.713], [7.195, 9.167, 22.006], [1.944, 1.151, 23.76], [3.695, 2.446, 23.392], [6.934, 8.414, 15.947], [2.316, 10.393, 20.033], [0.491, 2.682, 17.249], [2.114, 2.556, 19.606], [6.565, 6.491, 16.04], [3.561, 9.471, 14.671], [1.07, 4.744, 15.416], [6.761, 0.576, 17.978], [-0.018, 9.405, 16.29], [1.239, 1.971, 15.003], [5.428, 4.204, 18.597], [9.98, 2.688, 13.568], [5.112, 9.072, 16.559], [9.007, 4.142, 12.205], [7.546, 5.205, 13.944], [8.965, 9.192, 18.641], [2.138, 0.502, 13.252], [10.197, 10.817, 15.263], [2.8, 7.474, 14.439], [6.551, 2.738, 14.688], [6.962, 8.028, 13.945], [8.328, 0.987, 14.107], [-0.051, 4.284, 16.658]]}, "run_times": ["melt and quench of 2 cells with the learned potential PET-MAD, 64 runs (164 atoms): 2,289 to 4,539 s each on 4 vCPUs (AMD EPYC, Intel Xeon).", "r²SCAN relaxation, 128 runs (164 atoms): 127 to 995 s each on 16 vCPUs (AMD EPYC, Intel Xeon).", "HSE06 single point, 4 runs (164 atoms): 463 to 758 s each on 16 vCPUs (AMD EPYC)."]}